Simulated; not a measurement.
{"series": "the O 1s line of O that is bonded to two Hf and one Ti at an interface, from that of the monoclinic HfO₂(010) there, by the stack", "what_changes": "the stack, and the atom's own place and strain", "about": "These values are gathered from the members' own records, and the series may have further members that aren't given here. A pair of members is compared in the methods that have both. The methods disagree on it if two put it in opposite orders, each by more than any stated margin, and it's otherwise too close to tell if one is within that margin. Signs are counted likewise. A percentage is null where the mean size is within the margin. Agreement between methods doesn't show that they're right.", "quantities": [{"quantity": "its shift, in eV", "methods_and_checks": ["XPS binding energies by ΔSCF in VASP 6.6.1, with plane waves to 420 eV and PAW potentials, in the meta-GGA r²SCAN, the meta-GGA LAK and the GGA PBEsol, each self-consistent. A binding energy is the total energy with one core electron taken from one atom, less the ground state's, with the atoms held. The valence electrons relax about the hole. The hole is spherical and has no spin, and the other core electrons are frozen, so there are no multiplets, spin–orbit splittings, satellites or widths. The structures were relaxed beforehand in our DFT code's r²SCAN. The runs have the one k-point (¼, ¼, 0), 0.2 eV of Gaussian smearing and no spin. The electron goes to the Fermi level, so the cell stays neutral. The hole's periodic images are removed by this study's own model of a Gaussian charge between grounded plates, with the oxide's calculated optical permittivity. The metal's electrons screen the hole, partly on its own atom, whose gain is counted in the bands within about 1 eV of the Fermi level. Holes are made only in the metal and within about 5.5 Å of it, since in so small a cell a further one and its images can pull the oxide's conduction band down to the Fermi level. Each binding energy is calculated as a difference from the same line in a gas, and put on an absolute scale by the measured O 1s at 539.9 eV in H₂O (as given in Huang, J. Chem. Theory Comput., 20, 7990, 2024). A shift uses no measured value. Against measurements, this study's HSE06 values (r²SCAN's at metals) were off on average by 0.32 eV (28.4%) in 55 shifts of atoms at interfaces or defects (with the right sign in 50 of the 51 of 0.3 eV or more), 0.33 eV (12.1%) in 16 shifts between layers (with the right sign in 16 of the 16 of 0.3 eV or more) and 0.42 eV (42% of a typical shift of 1 eV) in 38 lines counted from another element's or from a metal's Fermi level. Our marks are 25% with nine right signs in ten for each of the first two groups, and 0.5 eV for the third. By those, the first misses. Without GeO₂'s values, whose miss led us to change Ge's PAW file, the first group was 0.29 eV (26.6%) off, and the first misses. 49 more measured values have no calculated one. A measured peak's assignment to a bonding is itself often inferred, and some were measured on another shell, as Ga's and Ge's 3d. Of the shifts in the first two groups, O's 12 were 0.50 eV (32.1%) off. As a test of the frozen core, HSE06's shifts between gas molecules were set against all-electron ΔSCF in PySCF: O 1s was, on average over 15 shifts, 0.02 eV (1%) off. Each value is one atom's, in one small model, and atoms of one bonding differ by a few tenths of an eV in a glass. The core is frozen but for the hole."], "members": [{"member": "O123 in a stack of monoclinic HfO₂(010) between TiN(001) electrodes with 3.7 more O per nm², 2.0 Å into the monoclinic HfO₂(010) from the electrode's outer plane at interface 1", "note": "At a gate the oxide's mean line has the screening of up to three holes, which the metal screens unevenly, so it's uncertain by a few tenths of an eV.", "r²SCAN": -0.47, "LAK": -0.45, "PBEsol": -0.47}, {"member": "O128 in a stack of monoclinic HfO₂(010) between TiN(001) electrodes, 2.0 Å into the monoclinic HfO₂(010) from the electrode's outer plane at interface 1", "note": "The electrode has drawn O outwards, so that the oxide's outer layers are rebuilt and have O vacancies of their own. At a gate the oxide's mean line has the screening of up to three holes, which the metal screens unevenly, so it's uncertain by a few tenths of an eV.", "r²SCAN": -0.32, "LAK": -0.32, "PBEsol": -0.29}, {"member": "O281 in a stack of monoclinic HfO₂(010) between TiN(001) electrodes with 7.5 more O per nm², 2.1 Å into the monoclinic HfO₂(010) from the electrode's outer plane at interface 2", "note": "At a gate the oxide's mean line has the screening of up to three holes, which the metal screens unevenly, so it's uncertain by a few tenths of an eV.", "r²SCAN": -0.69, "LAK": -0.72, "PBEsol": -0.63}], "agreement": {"margin": 0.1, "all methods": {"on_each_member's_sign": {"agree": 3, "disagree": 0}, "on_each_pair's_order": {"agree": 3, "disagree": 0}}, "LAK against r²SCAN": {"on_each_member's_sign": {"agree": 3, "disagree": 0}, "on_each_pair's_order": {"agree": 3, "disagree": 0}, "mean_difference": -0.00333, "mean_absolute_difference_as_percent_of_the_mean_size": 3.4, "mean_absolute_difference_in_changes_between_members_as_percent_of_their_mean_size": 13.5}, "PBEsol against r²SCAN": {"on_each_member's_sign": {"agree": 3, "disagree": 0}, "on_each_pair's_order": {"agree": 3, "disagree": 0}, "mean_difference": 0.03, "mean_absolute_difference_as_percent_of_the_mean_size": 6.1, "mean_absolute_difference_in_changes_between_members_as_percent_of_their_mean_size": 16.2}}}]}